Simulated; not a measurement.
{"formula": "Fe4Ni3Si", "space_group": "Immm", "property": "magnetocrystalline anisotropy and orbital moments", "method": {"name": "r²SCAN with spin–orbit coupling, in the projected form, by second variation, summed by tetrahedra", "program": "dft", "known_error": "On 20 ferromagnetic metals in our tests, given their measured structures and orders, it had the measured easy direction for 16 and the anisotropy constant within a factor of two for 10, but another order can reverse its sign. r²SCAN has no unique form for spins that can tilt. On 60 random magnets with small cells, in the DFT code but with smearing, older PAW data and coarser k-meshes, the spin–orbit part in its multicollinear form, which we trust less, differed from the projected form's by a median of 21%, and had the other sign for 6. In the projected form, second variation came within 10% of self-consistent runs for 56 of the 58 of those that had both."}, "notes": ["The anisotropy field is 2K/M, the magnetic hardness is √(K/μ₀M²), and the bound on the energy product is for a coercivity as large as that field.", "The anisotropy is for 0 K, and includes the dipolar energy. We haven't tested the orbital moments against measurements.", "An element's sites are numbered as they come in the structure.", "The remaining notes are on the crystal's structure and ground state.", "r²SCAN puts the magnetic metals Cr, Fe and Co too low in energy beside many of their compounds, so one that has been made can seem unstable, most of all where that element is among its competing phases.", "r²SCAN can give a metal moments that are too large, or that the real one lacks, and can choose the wrong order."], "values": {"anisotropy_constant_MJ_per_m3": 0.41, "anisotropy_energy_meV_per_magnetic_atom": 0.033, "easy_axis": "a", "hard_axis": "b", "direction_is_clear_of_the_k_point_error": true, "anisotropy_field_T": 0.62, "magnetic_hardness_parameter": 0.43, "bound_on_the_energy_product_kJ_per_m3": 519, "spin_magnetisation_T": 1.67, "orbital_moments_μB": {"spins along a": {"Fe1": 0.044, "Fe2": 0.053, "Ni1": 0.028, "Ni2": 0.033}, "spins along c": {"Fe1": 0.048, "Fe2": 0.049, "Ni1": 0.029, "Ni2": 0.037}}}, "structure": {"cell": {"a": 3.69, "b": 3.318, "c": 14.836}, "sites": [["Fe", "4i", 0, 0, 0.2495], ["Fe", "4j", 0.5, 0, 0.3762], ["Ni", "2a", 0, 0, 0], ["Ni", "4j", 0.5, 0, 0.1178], ["Si", "2c", 0.5, 0.5, 0]], "relaxed_in": "r²SCAN", "starting_structure": "a calculated one from the Alexandria database"}, "ground_state": {"method": "r²SCAN", "program": "dft", "energy_above_hull_meV_per_atom": 74, "magnetic_order": "ferromagnetic"}, "notes_on_the_results": {"notes": ["Spin–orbit coupling is added to the collinear state by second variation. In r²SCAN the spin moments within atomic spheres are Fe1 2.95, Fe2 2.95, Ni1 0.59, Ni2 0.65, Si −0.05 μB. The magnetic atoms are taken to be those of Fe1, Fe2, Ni1 and Ni2.", "The easiest direction is a. Spins along c cost 0.0333 meV per magnetic atom more, and along b, the hardest, 0.0529. The barrier between the first two is K = 0.41 MJ/m³, to within about 0.01 from the k-points and how they are summed.", "In meV per magnetic atom, the energy along c less that along a is made of +0.0213 from spin–orbit coupling in second variation with smearing, −0.0019 from removing the smearing and +0.0139 from the dipolar fields between the atoms (without a sample's shape). Half the change in each element's spin–orbit energy is Fe +0.0169, Ni +0.0039, Si −0.0001. That splits what two elements cause together equally between them, and would add up to the first part if second order were exact.", "Orbital moments are means over a site's atoms, projected on orthogonalised (Löwdin) atomic orbitals, in second variation, and positive where parallel to the atom's spin.", "The dipolar part is summed over the spin density of the run without spin–orbit coupling. It leaves out each atom's field on itself, taking an atom to be all the points that lie nearest to it. With touching spheres as the atoms, it would be +0.0140 meV per magnetic atom, in place of +0.0139.", "In its projected form, r²SCAN sees the spin density only along the direction that is being tested, so a tilt of the spins away from that direction has no exchange field.", "The finest k-mesh has 4,096 points. The directions' energies are summed on it by tetrahedra, which have no smearing but converge more slowly with the k-mesh. The density, the spin and orbital moments and the elements' shares have a Gaussian smearing of 0.1 eV. The PAW data and the cutoff, of 561 eV, are the defaults of the DFT code."]}, "run_times": {"this_property": ["r²SCAN single point (8 atoms, 512 k-points, spin-polarised): 62 s on 4 vCPUs (Intel Xeon).", "NumPy and SciPy, dipolar sum over the spin density: 6 s on 4 vCPUs (Intel Xeon).", "r²SCAN single point with force-theorem magnetic anisotropy, continued from the converged state, 2 runs (8 atoms, 512 k-points, spin-polarised): 2.5 min and 10 min (4,096-point k-mesh for the non-self-consistent bands) on 4 vCPUs (Intel Xeon).", "Together these used 54 vCPU-minutes."]}}